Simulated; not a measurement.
{"formula": "Ag2HfTe3", "space_group": "P2_1/m", "property": "band gap under pressure", "method": {"name": "r²SCAN+rVV10, from cells of slightly less and more volume with the shape and atoms relaxed, at 0 K", "program": "dft", "known_error": "In our tests of r²SCAN on nine mostly stiff crystals without moments, the gap's dE/d ln V was on average 1.0 eV from the measured one and its dE/dP 7 meV per GPa, though a soft crystal's error per GPa can be many times that."}, "notes": ["Its molecules, chains or layers are only weakly bound to one another, so the modulus, and any slope per GPa, is rough.", "The slopes leave out spin–orbit coupling, which can change them.", "The remaining notes are on the crystal's structure and ground state.", "r²SCAN+rVV10 puts Cu's and Ag's filled d levels too high, so such a compound's gap is typically 0.6 to 1.1 eV too narrow, and can close."], "caution": "The crystal's structure or ground state is in some doubt; see the notes after the results.", "values": {"gap_slope_with_pressure_meV_per_GPa": -51.7, "gap_slope_with_log_volume_eV": 1.08, "least_direct_gap_slope_with_log_volume_eV": 1.16, "hydrostatic_bulk_modulus_GPa": 20.9}, "structure": {"cell": {"a": 7.805, "b": 4.068, "c": 10.898, "beta": 99.81}, "sites": [["Ag", "2e", 0.0631, 0.25, 0.4263], ["Ag", "2e", 0.5958, 0.25, 0.0776], ["Hf", "2e", 0.2349, 0.25, 0.7121], ["Te", "2e", 0.5786, 0.25, 0.8136], ["Te", "2e", 0.7003, 0.25, 0.4719], ["Te", "2e", 0.9502, 0.25, 0.169]], "relaxed_in": "r²SCAN+rVV10", "starting_structure": "a calculated one from the Alexandria database"}, "ground_state": {"method": "r²SCAN+rVV10", "program": "dft", "energy_above_hull_meV_per_atom": 60, "band_gap_eV": 0.38, "band_gap_with_spin_orbit_eV": 0.38, "magnetic_order": "none"}, "notes_on_the_results": {"notes": ["With 1% less and more volume (steps of 0.01 in ln V), and the shape and atoms relaxed, the pressure changes by +0.22 and −0.20 GPa, which is a bulk modulus of 20.9 GPa. Each 1% of volume changes a by 0.55%, b by 0.13% and c by 0.41%, and the angles too.", "The r²SCAN+rVV10 gap changes by −11 meV when squeezed and by +11 meV when stretched, so dE/d ln V is 1.08 eV and dE/dP is −51.7 meV per GPa.", "The least direct gap changes by −11 meV when squeezed and by +12 meV when stretched, so its dE/d ln V is 1.16 eV and its dE/dP is −55.4 meV per GPa.", "The remaining notes are on the crystal's structure and ground state.", "Another structure of this formula, one built by analogy with a form of Cu₂HfTe₃, in space group C2/m, lies 37 meV per atom below the crystal."]}, "run_times": {"this_property": ["r²SCAN+rVV10 relaxation in a fixed cell, 7 runs (12 atoms, 120 k-points): from 18 s (1 step) to 46 s (6 steps) on 16 vCPUs (Intel Xeon), summing to 3.8 min.", "r²SCAN+rVV10 single point with band energies, 3 runs (12 atoms, 72 k-points, bands at 49 k-points): 13 to 18 s each on 16 vCPUs (Intel Xeon), summing to 48 s.", "Together these used 74 vCPU-minutes."]}}